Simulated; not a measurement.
{"formula": "LaFe2SiB", "space_group": "I4mm", "property": "electric field gradients and quadrupole couplings", "method": {"name": "r²SCAN", "program": "dft", "known_error": "In our tests on 74 crystals, none a known magnet or with a U, 83 quadrupole couplings lay typically 10% from the measured ones, but small ones can be far off, and in four salts with nearly degenerate d orbitals Fe's Mössbauer splittings were mostly 1.6 to 3 times too large."}, "notes": ["The gradients are for atoms at rest. Vzz is the tensor's principal value of largest size. A coupling is the size of eQVzz/h, for the isotope's tabulated quadrupole moment Q (Stone, IAEA, INDC(NDS)-0833, 2021).", "The gradients are those of the magnetic state, whose order, uneven filling of the orbitals or slight distortion can give a site a gradient or an asymmetry that the structure's symmetry forbids. Where it makes a site's atoms differ, the largest is given. An NQR line leaves out the hyperfine field of that order, which would split it.", "The remaining notes are on the crystal's structure and ground state.", "r²SCAN puts the magnetic metals Cr, Fe and Co too low in energy beside many of their compounds, so one that has been made can seem unstable, most of all where that element is among its competing phases.", "r²SCAN can give a metal moments that are too large, or that the real one lacks, and can choose the wrong order."], "caution": "Some of these results are doubtful; see the notes after them.", "structure": {"cell": {"a": 3.664, "c": 11.565}, "sites": [["La", "2a", 0, 0, 0], ["Fe", "4b", 0, 0.5, 0.2277], ["Si", "2a", 0, 0, 0.3513], ["B", "2a", 0, 0, 0.652]], "relaxed_in": "r²SCAN", "starting_structure": "a calculated one from the Open Quantum Materials Database"}, "values": {"sites": {"La": {"Vzz_1e21_V_per_m2": -12.6, "asymmetry": 0.0, "isotope": "139La", "quadrupole_coupling_size_MHz": 62.9, "highest_NQR_line_MHz": 13.5}, "Fe": {"Vzz_1e21_V_per_m2": -1.84, "asymmetry": 0.95}, "Si": {"Vzz_1e21_V_per_m2": -0.4, "asymmetry": 0.0}, "B": {"Vzz_1e21_V_per_m2": 1.5, "asymmetry": 0.0, "Vzz_axis": "along c", "isotope": "11B", "quadrupole_coupling_size_MHz": 1.47, "highest_NQR_line_MHz": 0.737}}}, "ground_state": {"method": "r²SCAN", "program": "dft", "energy_above_hull_meV_per_atom": 168, "magnetic_order": "antiferromagnetic", "kind_of_order_is_decided_in_this_method": false}, "notes_on_the_results": {"notes": ["By Löwdin's projections, B's p orbital along the axis of Vzz holds 0.77 electrons, and the two across it 0.96 each on average. These counts move charge from anions to cations, so they compare only between sites with like neighbours, and to about 0.03 electron. In our tests an imbalance of under 0.2 electron followed the gradient poorly.", "At La, Fe and Si, a coarser mesh of k-points may change the gradient by up to a quarter, or by 0.04 × 10²¹ V/m² where it is small.", "Where the asymmetry is near 1, Vzz's sign and axis say little.", "The remaining notes are on the crystal's structure and ground state.", "The magnetic order is undecided, since the lowest states are too close to rank with confidence."]}, "run_times": {"this_property": ["r²SCAN single point with electric field gradients, 2 runs (10 atoms, spin-polarised): 39 s (1,152 k-points) and 71 s (2,420 k-points) on 16 vCPUs (AMD EPYC).", "r²SCAN single point (10 atoms, 800 k-points, spin-polarised): 79 s on 16 vCPUs (Intel Xeon).", "Together these used 50 vCPU-minutes."]}}